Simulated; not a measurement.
{"fragment": "Si2H6", "formula": "Si2H6", "covered_by": "Mo*, 24 in the cell, or 19.4 a nm²", "face": "tetragonal MoSi₂(112)", "about": "Part of a network of reactions for the thermal atomic layer deposition of MoSi2 on itself. The slab was cut from the crystal at rev-vdW-DF2's lattice (a = 3.215, c = 7.867 Å), and is 8.3 Å thick, with its lowest 57% of atoms held and Si outermost. In rev-vdW-DF2 it had the lowest surface energy of 19 endings of 9 low-index faces that aren't polar, each in its smallest cell, at chemical potentials midway between those of the film's equilibria with its two neighbouring solids. In rev-vdW-DF2's tests of this slab with Cl, CO and an adatom, a finer k-mesh than the energies' moved an energy of adsorption by up to 0.02 eV (1.8%), a wider cell (where the site was the same) by 0.03 eV (2.3%), and more held layers by 0.09 eV (7.4%), where the percentages are of those energies' mean size. Its outer atoms shift off their symmetric places, in patterns that lie within 0.02 eV a cell of one another. The film is taken to be this form of the crystal, though it may grow in another, or be amorphous.", "method": "Plane-wave PAW DFT in our DFT code. rev-vdW-DF2 made the structures and vibrations, from starts that learned potentials proposed, and r²SCAN+rVV10, optB88-vdW and RPBE are single points on those structures. optB88-vdW is close kin to rev-vdW-DF2, so their agreement shows little. RPBE has no dispersion, so it binds large fragments too weakly, to the slab and to each other. A star marks what is adsorbed. Energies are electronic, with no zero-point energy unless they say so. PET-MAD ran with D3 dispersion. The slab is Mo24Si60, with its lowest 48 atoms held, in a cell of 1.24 nm² by 30 Å, with a dipole correction. Its k-mesh is 2×2 shifted for structures and 3×3 for energies, which are extrapolated from a Gaussian smearing of 0.2 eV. Each energy had a search for lower electronic states. rev-vdW-DF2's also tested for a magnet, and the other methods have spin only where it found one. In a bond or a structure the slab's atoms are marked (s) and the layer's (l), and z is from the slab's highest atom under the layer alone. Atoms count as bonded within 1.22 times the sum of their covalent radii plus 0.1 Å, and hollows of different stacking aren't told apart. Wavenumbers are with the slab held still, so by the reduced mass the stretch of a bond to one of its atoms is too low, by up to about half where that atom is much the lighter. The layer is held still too, so the stretch of a heavy atom's bond to one of its light atoms can be several times too low. The layer serves as the surface. Its atoms stay near their places in the lowest arrangement found in which all touch the slab, and none of the slab's moves by over about 1.8 Å. Each energy is taken against that layer alone. Whatever the equation names is added to the whole layer. Whether such a layer would form, or last at a process's temperature, isn't tested here.", "the_layer_alone_in_rev-vdW-DF2": {"copies_by_their_bonds": {"Mo to 1 Si": 9, "Mo to 2 Mo and 5 Si": 6, "Mo to 1 Mo and 2 Si": 3, "Mo to 1 Mo and 3 Si": 3, "Mo to 2 Si": 3}, "contacts_of_bonding_length_between_copies": {"Mo–Mo": 73}}, "known_errors": ["Against 9 binding energies of H, O and small molecules on Ru, Rh and Ir, derived from measurements, the mean absolute error was 0.33 eV (29% of the mean size) in rev-vdW-DF2, 0.49 (43%) in r²SCAN+rVV10, 0.33 (29%) in optB88-vdW and 0.29 (25%) in RPBE. In rev-vdW-DF2, all of them were too strong. RPBE's error is mostly that of NH₃ and two alkanes, which it binds too weakly or not at all. In rev-vdW-DF2, 7 differences between them of over 0.2 eV (0.61 on average) were 25% off, and 100% had the right sign. So rev-vdW-DF2 missed our pass mark (0.2 eV and 25%, with differences under 50% off and 85% right in sign). Trends between faces are barely tested. No measured case had a halogen, a precursor or a large ligand, or was on Mo or a compound.", "That check is of clean faces. Among spectators only two values were checked, water's binding among O on Ru and CO's barrier to burning among O on Rh (with 0.44 of a layer, against the measured 0.5), and the mean absolute error was 0.18 eV (20% of the mean size) in rev-vdW-DF2, 0.33 (37%) in r²SCAN+rVV10, 0.18 (21%) in optB88-vdW and 0.27 (30%) in RPBE. These are too few for a pass.", "A lower arrangement may exist. A fragment that is no step's reactant has seldom had such a start.", "Of 161 random states and tops on covered faces, a search twice as long from another seed found one lower by over 0.1 eV for 29 (18%), by 1.12 eV at most, and only a higher one for 25. It found one for 1 of the 2 that had none.", "In 14 random cases with no spin in the narrower cells, VASP's r²SCAN+rVV10 gave the saddles' heights over their two ends within 0.008 eV of this program's on average (1.0% of their mean size), and 0.04 eV at worst."], "search": "The learned potential PET-MAD relaxed 40 starts, and then 16 changes to the lowest. The starts brought the free molecule down onto the layer, and as that could bond its centre to the surface, 24 more were docked. Another learned potential relaxed the lowest again, with more starts. DFT relaxed 4 of the proposed structures.", "reaction": "Si2H6(g) → Si2H6*", "its_energy_eV": {"covered": {"rev-vdW-DF2": -3.32, "r²SCAN+rVV10": -3.57, "optB88-vdW": -3.19, "RPBE": -2.7, "range": "0.87 eV, 27% of their mean size (0.38 eV without RPBE)", "signs": "agree"}, "clean": {"rev-vdW-DF2": -0.39, "r²SCAN+rVV10": -0.38, "optB88-vdW": -0.46, "RPBE": 0.21}}, "rise_from_the_clean_face_eV": {"rev-vdW-DF2": -2.93, "r²SCAN+rVV10": -3.19, "optB88-vdW": -2.73, "RPBE": -2.91, "range": "0.46 eV, 16% of their mean size (0.46 eV without RPBE)", "signs": "agree"}, "in_rev-vdW-DF2": {"bonded": "Si to 4 Mo; H to 1 Mo (×3)", "bonded_on_the_clean_face": "no bond to the slab", "bonds_to_the_slab_Å": {"Si1–Mo(l)": [2.6, 2.62, 2.7, 2.74], "H2–Mo(l)": [1.81], "H3–Mo(l)": [1.81], "H4–Mo(l)": [1.85]}, "own_bonds_Å": {"Si1–H2": 1.86, "Si1–H3": 1.86, "Si1–H4": 1.7, "Si1–Si5": 2.35, "Si5–H6": 1.49, "Si5–H7": 1.49, "Si5–H8": 1.49}, "bader_charge_e": -0.76, "bader_charges_e": {"Si1": 0.6, "H2": -0.46, "H3": -0.46, "H4": -0.55, "Si5": 2.04, "H6": -0.65, "H7": -0.65, "H8": -0.64}, "work_function_eV": {"the_layer_alone": 4.26, "with_it": 4.68}, "wavenumbers_cm-1": "57 64 71 166 177 229 439 474 493 502 554 617 711 804 842 909 912 1097 1416 1499 1558 2143 2156 2161", "structure_Å": "Si1 0.00 0.00 4.30; H2 1.41 -1.20 4.36; H3 -1.24 1.38 4.42; H4 1.12 1.22 4.69; Si5 -0.54 -0.70 6.47; H6 -0.79 -2.17 6.42; H7 -1.77 -0.01 6.96; H8 0.59 -0.43 7.42; Mo(l) 1.53 -1.39 2.56; Mo(l) 1.40 1.74 2.94; Mo(l) -1.56 1.54 2.65; Mo(l) -0.90 -0.85 2.01"}, "notes": ["Si2H6* is bound differently on the clean face (no bond to the slab), so the two faces' values are of unlike states."], "doubts": ["Some of these results are doubtful; see the notes after them."], "notes_on_the_results": {"doubts": ["Si2H6* moves distant atoms of the slab or the layer by up to 0.85 Å, so its energy may include a change of the face itself.", "In rev-vdW-DF2 3 of 4 starts of Si2H6* didn't stay as they were. The lowest of those became SiH2SiH2* + 2 H*, 0.86 eV below the given state, which may be short-lived.", "On PET-MAD 38 of 40 starts of Si2H6* broke up, so it may split as it lands. Its state is only the lowest that stayed whole."]}, "run_times": ["a search for a fragment's layers with the learned potential PET-MAD (112 atoms): 2,851 s on 16 vCPUs (AMD EPYC).", "anneals by molecular dynamics, and relaxations with a learned potential, and not DFT (108 atoms): 99 s on one shared H100.", "relaxations with a learned potential, and not DFT, 2 runs (108 to 116 atoms): 1 to 32 s each on one shared H100.", "rev-vdW-DF2 relaxation of a slab in our DFT code, 9 runs (108 to 116 atoms): 120 to 1,057 s each on 16 vCPUs (AMD EPYC, Intel Xeon).", "rev-vdW-DF2 single point on a slab in our DFT code, with a search for lower electronic states, 4 runs (108 to 116 atoms): 24 to 1,109 s each on 16 vCPUs (AMD EPYC, Intel Xeon).", "a search for a fragment's poses with the learned potential PET-MAD (116 atoms): 932 s on 16 vCPUs (AMD EPYC).", "r²SCAN+rVV10 single point on a slab in our DFT code, with a search for lower electronic states, 2 runs (108 to 116 atoms): 215 to 282 s each on 16 vCPUs (AMD EPYC).", "optB88-vdW single point on a slab in our DFT code, with a search for lower electronic states, 2 runs (108 to 116 atoms): 53 to 106 s each on 16 vCPUs (AMD EPYC).", "RPBE single point on a slab in our DFT code, with a search for lower electronic states, 2 runs (108 to 116 atoms): 79 to 80 s each on 16 vCPUs (AMD EPYC).", "rev-vdW-DF2 force constants of an adsorbate by finite differences in our DFT code, 2 runs (116 atoms): 502 to 653 s each on 16 vCPUs (AMD EPYC, Intel Xeon)."]}